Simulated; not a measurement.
{"formula": "C10H20CaN2O8S2", "space_group": "P-1", "property": "band gap", "method": {"name": "HSE06, without phonons or spin–orbit coupling, but for the values that name the coupling", "program": "dft"}, "notes": ["Coordinates of k are in the reciprocal axes of the conventional cell."], "structure": {"cell": {"a": 5.472, "b": 7.818, "c": 9.572, "alpha": 72.01, "beta": 84.53, "gamma": 91.06}, "sites": [["Ca", "1a", 0, 0, 0], ["C", "2i", 0.058, 0.5716, 0.1871], ["C", "2i", 0.2073, 0.598, 0.5902], ["C", "2i", 0.2098, 0.7804, 0.4721], ["C", "2i", 0.2825, 0.5694, 0.0859], ["C", "2i", 0.4556, 0.82, 0.3773], ["O", "2i", 0.0767, 0.2974, 0.8369], ["O", "2i", 0.2623, 0.9321, 0.8172], ["O", "2i", 0.3211, 0.0241, 0.1279], ["O", "2i", 0.3928, 0.1645, 0.3152], ["N", "2i", 0.0099, 0.4254, 0.3046], ["H", "2i", 0.0593, 0.7848, 0.4036], ["H", "2i", 0.1196, 0.3196, 0.3125], ["H", "2i", 0.1824, 0.8841, 0.5262], ["H", "2i", 0.2086, 0.4888, 0.5409], ["H", "2i", 0.2309, 0.5944, 0.9742], ["H", "2i", 0.3715, 0.5898, 0.6484], ["H", "2i", 0.371, 0.4422, 0.1211], ["H", "2i", 0.4122, 0.6797, 0.0812], ["H", "2i", 0.3961, 0.1782, 0.5545], ["H", "2i", 0.4954, 0.7239, 0.3171], ["S", "2i", 0.4772, 0.0355, 0.2413]], "relaxed_in": "r²SCAN+rVV10", "starting_structure": "a measured one from the Crystallography Open Database"}, "values": {"band_gap_eV": 6.74, "gap_type": "direct", "valence_top_at": "zone-boundary point k = (0.5, −0.5, 0)", "conduction_bottom_at": "zone-boundary point k = (0.5, −0.5, 0)", "least_direct_gap_eV": 6.74, "band_gap_with_spin_orbit_eV": 6.74}, "ground_state": {"method": "r²SCAN+rVV10", "program": "dft", "energy_above_hull_meV_per_atom": 114, "band_gap_eV": 5.59, "magnetic_order": "none"}, "notes_on_the_results": {"notes": ["The valence bands are as high at the zone-boundary point k = (0, 0.5, 0), to within 0.01 eV.", "The conduction bands are as low at a point near k = (0.33, −0.4, 0.08), to within 0.01 eV.", "Spin–orbit coupling doesn't change the gap in r²SCAN on this structure, and so is taken not to change HSE06's.", "The remaining notes are on the crystal's structure and ground state.", "Its volume ends 5% smaller than in the measured structure from which it began. The calculation leaves out thermal and zero-point expansion."], "on_the_method": {"known_error": "In our tests on 19 crystals other than halides to which it gave over 6 eV, HSE06 missed the measured gap, mostly an edge of absorption, by 0.65 eV on average, and was usually too narrow."}}, "run_times": {"this_property": ["HSE06 single point with band energies (43 atoms, 18 k-points, bands at 9 k-points): 34 s on 16 vCPUs (AMD EPYC).", "r²SCAN single point, 2 runs (43 atoms): 8 s (30 k-points) and 22 s (105 k-points) on 16 vCPUs (AMD EPYC).", "r²SCAN single point with band energies, 3 runs (43 atoms, 30 k-points): from 11 s (bands at 15 k-points) to 21 s (bands at 114 k-points) on 16 vCPUs (AMD EPYC), summing to 45 s.", "r²SCAN+SOC single point with band energies (43 atoms, 30 k-points, with a search for the band edges over many further k-points): 23 s on 16 vCPUs (AMD EPYC).", "Together these used 35 vCPU-minutes.", "Of these, the runs added for a study of the band edges with spin–orbit coupling (methods run: r²SCAN, r²SCAN+SOC) used 26 vCPU-minutes.", "A calculation may also rest on runs that weren't added for it."]}}